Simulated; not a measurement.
{"formula": "FeInO3", "space_group": "R-3", "property": "relaxed structure and formation energy", "method": {"name": "r²SCAN+U (U = 2.5 eV on Fe)", "program": "dft", "known_error": "On oxides and halides with a U in our tests, it missed measured formation enthalpies by 0.03 eV per atom and volumes by 1% on average. Its competing phases and elements may have used any of our builds. Put on one zero, their energies agreed within 0.13 meV per atom in nine of ten, but about one magnetic run in fifty ended in another state."}, "notes": ["A learned potential took the relaxation's first steps, and DFT finished it. No distortion of lower symmetry was looked for, except any that an order of spins or orbitals brings, so the crystal may be unstable against one.", "The hull is built from a list of measured and predicted phases of these elements, in the same method. Most of those were relaxed by a learned potential and then loosely by DFT, which in a few left the potential's cell as it was.", "The energies of the metals with a U, and of O₂, F₂ and Cl₂, each have a shift that is fitted to measured formation enthalpies.", "The formation energy is relative to Fe's fitted energy, tetragonal In and O₂'s fitted energy.", "Its gap is called direct or indirect in the zone of the magnetic cell, which is twice as large as the crystal's primitive cell and folds its bands.", "In our tests on oxides, the gap in r²SCAN with a U missed measured ones by 0.5 eV on average, and was about as often too wide as too narrow.", "r²SCAN+U can choose the wrong magnetic order, or give one to a crystal that really has none."], "structure": {"cell": {"a": 5.288, "c": 14.219}, "sites": [["Fe", "6c", 0, 0, 0.1476], ["In", "6c", 0, 0, 0.3599], ["O", "18f", 0.019, 0.309, 0.7535]], "relaxed_in": "r²SCAN+U (U = 2.5 eV on Fe)", "before_relaxation": {"source": "a calculated one from the Alexandria database", "space_group": "R-3", "cell": {"a": 5.343, "c": 14.406}, "sites": [["Fe", "6c", 0, 0, 0.1494], ["In", "6c", 0, 0, 0.3605], ["O", "18f", 0.0198, 0.3092, 0.754]]}}, "values": {"formation_energy_eV_per_atom": -1.768, "energy_above_hull_meV_per_atom": 54, "band_gap_eV": 2.46, "gap_is_direct": false, "least_direct_gap_eV": 2.54, "density_g_per_cm3": 6.33, "volume_Å3_per_atom": 11.48, "magnetic_order": "antiferromagnetic", "kind_of_order_is_decided_in_this_method": true, "net_moment_μB_per_formula_unit": 0.0, "dimensions_of_bonding": 3, "is_polar": false, "nearest_neighbours_Å": {"Fe–O": 1.99, "In–O": 2.11}, "neighbours": {"Fe": "6 O (3 at 1.99 and 3 at 2.12 Å) [FeO₆ octahedron, angles 81 to 102°]", "In": "6 O (3 at 2.11 and 3 at 2.26 Å) [InO₆ octahedron, angles 75 to 105°]", "O": "2 Fe at 1.99 and 2.12 Å and 2 In at 2.11 and 2.26 Å"}, "shortest_distances_of_other_pairs_Å": {"Fe–In": 3.02, "Fe–Fe": 3.1, "In–In": 3.14}, "lowest_mixture_of_other_formulas": [{"formula": "Fe2O3", "space_group": "R-3c", "share_of_atoms": 0.5, "formation_energy_eV_per_atom": -1.703, "structure_is_from": "the Materials Project"}, {"formula": "In2O3", "space_group": "Ia-3", "share_of_atoms": 0.5, "formation_energy_eV_per_atom": -1.94, "structure_is_from": "the Materials Project"}], "energy_above_that_mixture_meV_per_atom": 54}, "measured": ["Measured on InFeO3 (P63/mmc): volume 11.67 Å³/atom (296 K, diffraction)."], "notes_on_the_results": {"notes": ["Through its 6 O, Fe shares a face with 1 In, edges with 3 Fe, and corners with 9 In. Through its 6 O, In shares a face with 1 Fe, edges with 3 In, and corners with 9 Fe.", "Another structure of this formula, a measured one (COD 2009424) in space group P6_3/mmc, lies 42 meV per atom below the crystal. That structure has a formation energy of −1.810 eV per atom and 11.8 Å³ per atom, and is listed with 10 atoms in its primitive cell. On its own mesh of k-points, that structure's gap is 2.0 eV in r²SCAN+U (a full calculation may find another magnetic order, and a gap that differs by about 1 eV).", "Occupations of the d shells' natural orbitals, out of 1 for each spin, with U = 2.5 eV on Fe: Fe, majority 1.00 × 3, 0.99 × 2 and minority 0.26 × 2, 0.09, 0.08 × 2."]}, "run_times": {"relaxation_and_ground_state": ["The learned potential PET-OMat, first guess at the structure, which DFT may not use (10 atoms): 10 s on 4 vCPUs (AMD EPYC).", "r²SCAN+U single point, 12 runs: from 6 s (10 atoms, 4×4×4 k-mesh, light settings) to 17 s (20 atoms, 32 k-points, spin-polarised, light settings) on 4 vCPUs (AMD EPYC), summing to 2.2 min.", "r²SCAN+U single point, 3 runs (spin-polarised): from 8 s (10 atoms, 392 k-points) to 11 s (20 atoms, 196 k-points) on 16 vCPUs (AMD EPYC), summing to 29 s.", "r²SCAN+U relaxation, 2 runs (10 atoms, 98 k-points, spin-polarised): 7 s (6 steps) and 8 s (5 steps) on 16 vCPUs (AMD EPYC).", "r²SCAN+U single point with band energies, 3 runs (20 atoms, 196 k-points, spin-polarised): from 11 s (bands at 15 k-points) to 16 s (bands at 47 k-points) on 16 vCPUs (AMD EPYC), summing to 40 s.", "Together these used 32 vCPU-minutes."]}}